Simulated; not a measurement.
{"formula": "CrMn6Al5", "space_group": "Cmmm", "property": "plasma frequency and Fermi velocity", "method": {"name": "r²SCAN", "program": "The DFT code and BoltzTraP2 26.3.1", "known_error": "In our tests on 28 metals, its plasma frequencies missed the measured ones by 13% in the median and were mostly too high, most of all in the magnets Fe and FeSn, at 1.7 and 2.6 times the measured."}, "notes": ["BoltzTraP2 interpolated the bands from 1930 irreducible k-points. The sums over the Fermi surface are at 300 K, without spin–orbit coupling. The plasma frequency is Drude's, unscreened. All electrons are taken to have one mean free path λ, which isn't calculated. Correlations that make electrons heavier are left out.", "These are the figures of the magnetic order that is given, and can change much with that order.", "The remaining notes are on the crystal's structure and ground state.", "r²SCAN puts the magnetic metals Cr, Fe and Co too low in energy beside many of their compounds, so one that has been made can seem unstable, most of all where that element is among its competing phases.", "r²SCAN can give a metal moments that are too large, or that the real one lacks, and can choose the wrong order.", "r²SCAN's large moments on Mn made several metals' volumes over 5% too large in our tests."], "values": {"plasma_frequency_eV": 2.65, "rms_fermi_velocity_1e5_m_per_s": 2.75, "resistivity_times_mean_free_path_1e-16_ohm_m2": 21.7, "lowest_plasma_frequency_eV": 2.06, "highest_plasma_frequency_eV": 3.08, "resistivity_times_mean_free_path_along_best_axis_1e-16_ohm_m2": 18.3, "resistivity_times_mean_free_path_along_worst_axis_1e-16_ohm_m2": 33.3}, "structure": {"cell": {"a": 3.903, "b": 11.732, "c": 7.164}, "sites": [["Cr", "2a", 0, 0, 0], ["Mn", "4l", 0, 0.5, 0.2497], ["Mn", "8n", 0, 0.1671, 0.2504], ["Al", "2d", 0, 0, 0.5], ["Al", "4i", 0, 0.3351, 0], ["Al", "4j", 0, 0.3341, 0.5]], "relaxed_in": "r²SCAN", "starting_structure": "a calculated one from the Alexandria database"}, "ground_state": {"method": "r²SCAN", "program": "dft", "energy_above_hull_meV_per_atom": 17, "magnetic_order": "antiferromagnetic"}, "notes_on_the_results": {"notes": ["The plasma frequency is 3.08 eV along c, 2.70 along a and 2.06 along b, with a root mean square of 2.65. On their own k-mesh, these sums have 0.49 states per eV and atom at the Fermi level.", "The resistivity times λ is 18.3 × 10⁻¹⁶ Ω m² along c, 18.6 along a and 33.3 along b, with a harmonic mean of 21.7."]}, "run_times": {"this_property": ["r²SCAN single point with band energies, 16 runs (24 atoms, 324 k-points, spin-polarised): from 40 s (bands at 54 k-points) to 2.3 min (bands at 320 k-points) on 16 vCPUs (AMD EPYC), summing to 27 min.", "BoltzTraP2, band interpolation and Boltzmann transport, 5 runs (24 atoms, 28 bands): from 4 s (54 irreducible k-points) to 37 s (1,930 irreducible k-points) on 4 vCPUs, summing to 61 s.", "Together these used 7.3 vCPU-hours."]}}